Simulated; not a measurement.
{"step": "NiCp(NO)* + H* → Ni(NO)* + CpH*", "abbreviations": {"CpH": "cyclopentadiene, C5H6", "Cp": "cyclopentadienyl, C5H5"}, "face": "NiAl(110)", "about": "Part of a network of reactions for the thermal atomic layer deposition of NiAl on itself. The slab was cut from the crystal at rev-vdW-DF2's lattice (a = 2.881 Å), and is 6.2 Å thick, with its lowest 50% of atoms held and Al and Ni outermost. In rev-vdW-DF2 it had the lowest surface energy of 8 endings of 5 low-index faces that aren't polar, each in its smallest cell, at chemical potentials midway between those of the film's equilibria with its two neighbouring solids. In rev-vdW-DF2's tests of this slab with Cl, CO and an adatom, a finer k-mesh than the energies' moved an energy of adsorption by up to 0.02 eV (1.2%), a wider cell (where the site was the same) by 0.01 eV (1.1%), and more held layers by 0.04 eV (2.9%), where the percentages are of those energies' mean size.", "method": "Plane-wave PAW DFT in our DFT code. rev-vdW-DF2 made the structures and vibrations, from starts that learned potentials proposed, and r²SCAN+rVV10, optB88-vdW and RPBE are single points on those structures. optB88-vdW is close kin to rev-vdW-DF2, so their agreement shows little, and RPBE has no dispersion, so it binds large fragments too weakly. A star marks what is adsorbed. Each fragment is alone in its cell on a clean face, where a film that grows is crowded and rough. Energies are electronic, with no zero-point energy unless they say so. The slab is Al32Ni32, with its lowest 32 atoms held, in a cell of 0.94 nm² by 22.5 Å, with a dipole correction. Its k-mesh is 2×2 shifted for structures and 3×3 for energies, which are extrapolated from a Gaussian smearing of 0.2 eV. Each energy had a search for lower electronic states. rev-vdW-DF2's also tested for a magnet, and the other methods have spin only where it found one. Wavenumbers are with the slab held still, so by the reduced mass the stretch of a bond to one of its atoms is too low, by up to about half where that atom is much the lighter. Reactants and products are each at their lowest found, and apart, from runs that aren't among those timed here. For a metal complex that any cycle doses, a whole silane, H2, O2, O3 and N2O, that is only among the forms in which it lands from the gas. Atoms count as bonded within 1.22 times the sum of their covalent radii plus 0.1 Å, and hollows of different stacking aren't told apart.", "search": "The learned potential PET-MAD began 64 scans, and refined the lowest. Another learned potential climbed from 32 copies of the lowest tops. DFT tried 4 of the lowest paths, and a lower one may exist. Moves between sites and conformers are taken to be faster than the step. One calculator jumped between all these structures, which is the likely cause of any warning on its trajectory's energy.", "known_errors": ["Against 15 barriers of small molecules on Ru, Rh, Ir and NiAl, derived from measurements (three are those of functionals that match molecular beams, one of them RPBE), the mean absolute error was 0.41 eV (46% of the mean size) in rev-vdW-DF2, 0.50 (55%) in r²SCAN+rVV10, 0.35 (39%) in optB88-vdW and 0.16 (18%) in RPBE. On average rev-vdW-DF2 put the 7 from the gas 0.56 eV (77%) too low, the 5 splittings on the surface 0.29 eV (31%) too low and the 3 recombinations 0.28 eV (22%) too high. In rev-vdW-DF2, 29 differences between them of over 0.2 eV (0.87 on average) were 58% off, and 86% had the right sign. So rev-vdW-DF2 missed our pass mark (0.2 eV and 25%, with differences under 50% off and 85% right in sign). RPBE met it. Trends between faces are barely tested. No measured case had a halogen, a precursor or a large ligand, or was on Mo or a silicide.", "In all 26 whole reactions that were checked against tabulated enthalpies (of metal halides, carbonyls and RuO₄), all four methods put the way from the gaseous precursor to the film too far uphill, by a mean 1.6 to 1.9 eV a molecule (47% to 57% of the mean size). Their spread doesn't show this error, and how it's shared among the steps is unknown.", "A random 162 steps were searched again on PET-MAD alone, about three times as hard and from another seed. In rev-vdW-DF2 its top was over 0.1 eV lower (about 14% of a typical barrier) in 24, and that much higher in 11. Only 10 of the lower ones were converged saddles that lead to the products, and those were at most 0.5 eV lower.", "As a test of the program alone, VASP made r²SCAN+rVV10 single points on the same structures for 1099 steps of smaller fragments without spin. Its barriers differed from our DFT code's by a mean 0.004 eV (0.6% of their mean size), and by at most 0.03."], "outcome": "The top is a saddle that was converged on DFT's forces, with a negative curvature along its mode. DFT relaxations from its two sides gave the structures before and after it. Those could stop at 0.05 eV/Å, so either may be a shelf and no true minimum. It's the highest point of a path of several stages, not all of which DFT followed.", "top_above_the_reactants_eV": {"rev-vdW-DF2": 2.03, "r²SCAN+rVV10": 2.49, "optB88-vdW": 1.85, "RPBE": 1.83, "range": "0.66 eV, 32% of their mean size (0.64 eV without RPBE)"}, "reaction_energy_eV": {"rev-vdW-DF2": 1.42, "r²SCAN+rVV10": 1.71, "optB88-vdW": 1.58, "RPBE": 1.11, "range": "0.60 eV, 41% of their mean size (0.29 eV without RPBE)", "signs": "agree"}, "rates": {"about": "By transition-state theory, at kT/h over the highest in free energy of the top and the two sides, with no tunnelling, diffusion or count of equivalent paths. Where two fragments meet, a constant is per site, and is to be multiplied by both coverages. The adsorbate's atoms vibrate harmonically on a rigid slab, with imaginary modes and those under 50 cm⁻¹ raised to that, which understates the entropy of what is loosely bound.", "°C": [200, 300, 400], "forward": {"rev-vdW-DF2_zero_point_change_to_the_top_eV": 0.04, "rev-vdW-DF2_prefactor_over_the_top_at_300_°C_per_s": "6.7e+13", "log10_rate_constant_per_s": {"rev-vdW-DF2": [-8.3, -4.4, -1.6], "r²SCAN+rVV10": [-13.3, -8.5, -5.1], "optB88-vdW": [-6.5, -2.9, -0.3], "RPBE": [-6.2, -2.7, -0.2], "range": [7.1, 5.8, 4.9], "range_without_RPBE": [6.8, 5.6, 4.8]}}, "backward": {"rev-vdW-DF2_zero_point_change_to_the_top_eV": -0.04, "rev-vdW-DF2_prefactor_over_the_top_at_300_°C_per_s": "7.5e+12", "log10_rate_constant_per_s": {"rev-vdW-DF2": [6.8, 7.9, 8.7], "r²SCAN+rVV10": [4.9, 6.3, 7.3], "optB88-vdW": [10.3, 10.8, 11.1], "RPBE": [5.5, 6.8, 7.8], "range": [5.4, 4.5, 3.8], "range_without_RPBE": [5.4, 4.5, 3.8]}}}, "in_rev-vdW-DF2": {"apart": {"NiCp(NO)*": "Ni to 1 Al and 2 Ni; N to 2 Al and 1 Ni; O to 1 Al", "H*": "H to 1 Al and 2 Ni", "Ni(NO)*": "Ni to 2 Al and 2 Ni", "CpH*": "C to 1 Al and 1 Ni (×2); C to 1 Ni (×2)"}, "along_the_path": {"before": {"eV_against_the_top_on_the_structures_mesh": -1.33, "parting_Ni1–C8_Å": 2.15, "forming_C10–H14_Å": 1.1, "bonded": "Ni to 1 Al and 1 Ni; N to 1 Al and 1 Ni; O to 1 Al and 1 Ni"}, "top": {"eV_against_the_top_on_the_structures_mesh": 0.0, "parting_Ni1–C8_Å": 3.58, "forming_C10–H14_Å": 1.11, "bonded": "Ni to 2 Al and 2 Ni; N to 1 Al and 1 Ni; O to 1 Al and 1 Ni"}, "after": {"eV_against_the_top_on_the_structures_mesh": -0.1, "parting_Ni1–C8_Å": 4.43, "forming_C10–H14_Å": 1.11, "bonded": "Ni to 2 Al and 2 Ni; N to 1 Al and 1 Ni; O to 1 Al and 1 Ni"}}, "at_the_top": {"bonds_to_the_slab_Å": {"Ni1–Ni(s)": [2.29, 2.59], "Ni1–Al(s)": [2.47, 2.85], "N12–Ni(s)": [1.91], "N12–Al(s)": [1.96], "O13–Al(s)": [1.9], "O13–Ni(s)": [2.05]}, "own_bonds_Å": {"C2–C4": 1.36, "C4–C6": 1.46, "C6–C8": 1.36, "C2–C10": 1.5, "C8–C10": 1.5, "Ni1–N12": 1.88, "N12–O13": 1.51}, "bader_charge_e": -1.84, "bader_charges_e": {"Ni1": -0.07, "C2": -0.06, "C4": -0.06, "C6": -0.06, "C8": -0.06, "C10": 0.0, "N12": -0.85, "O13": -0.92}, "work_function_eV": {"clean": 4.89, "with_it": 4.42}, "d_band_centre_of_the_bonded_atoms_when_clean_eV": -1.53, "largest_move_of_a_slab_atom_Å": 0.33, "wavenumbers_cm-1": "37i 31 50 71 86 92 101 117 199 269 292 307 388 422 511 533 590 661 689 793 797 871 904 913 917 949 1002 1068 1077 1091 1222 1275 1327 1360 1472 1555 2874 2941 3078 3102 3114 3125", "structure_Å": "Ni1 0.00 0.00 1.63; C2 -1.54 -5.07 3.34; H3 -2.30 -5.85 3.28; C4 -0.19 -5.23 3.26; H5 0.34 -6.17 3.11; C6 0.45 -3.92 3.39; H7 1.53 -3.76 3.36; C8 -0.50 -2.97 3.57; H9 -0.33 -1.90 3.73; C10 -1.85 -3.61 3.54; H11 -2.43 -3.43 4.46; N12 0.85 1.60 1.15; O13 2.33 1.82 1.30; H14 -2.47 -3.22 2.71; Al(s) -1.76 0.68 0.04; Al(s) 1.64 -1.70 0.05; Ni(s) 0.81 0.53 -0.44; Ni(s) -0.86 -1.67 -0.15; Al(s) 0.02 3.04 0.11; Al(s) 3.30 0.73 0.10; Ni(s) 2.69 3.30 -0.08"}}, "run_times": ["a search for a fragment's poses with the learned potential PET-MAD (77 atoms): 997 s on 16 vCPUs (AMD EPYC).", "a search for a step's saddles with the learned potential PET-MAD (78 atoms): 3,999 s on 16 vCPUs (AMD EPYC).", "rev-vdW-DF2 search for a saddle and its ends in our DFT code, with the learned potential PET-MAD choosing the steps (78 atoms): 3,321 s on 16 vCPUs (AMD EPYC).", "rev-vdW-DF2 relaxation of a slab in our DFT code (64 atoms): 23 s on 16 vCPUs (AMD EPYC).", "rev-vdW-DF2 single point on a slab in our DFT code, with a search for lower electronic states, 3 runs (64 to 78 atoms): 11 to 333 s each on 16 vCPUs (AMD EPYC).", "r²SCAN+rVV10 single point on a slab in our DFT code, with a search for lower electronic states, 2 runs (64 to 78 atoms): 71 to 133 s each on 16 vCPUs (AMD EPYC).", "optB88-vdW single point on a slab in our DFT code, with a search for lower electronic states, 2 runs (64 to 78 atoms): 18 to 39 s each on 16 vCPUs (AMD EPYC).", "RPBE single point on a slab in our DFT code, with a search for lower electronic states, 2 runs (64 to 78 atoms): 17 to 36 s each on 16 vCPUs (AMD EPYC).", "searches for saddles and their ends with a learned potential, and not DFT (78 atoms): 29 s on one shared H100.", "rev-vdW-DF2 force constants of an adsorbate by finite differences in our DFT code, 3 runs (78 atoms): 312 to 453 s each on 16 vCPUs (AMD EPYC)."]}